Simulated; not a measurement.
{"formula": "Zn3BeSe4", "space_group": "P-43m", "property": "elastic stiffness", "method": {"name": "r²SCAN, from the stresses under strains of about 1% with the atoms relaxed, at 0 K", "program": "dft", "known_error": "In our tests of r²SCAN on semiconductors and insulators without moments, the bulk modulus was typically 6% from the measured one (167 crystals), and the shear modulus 4%, mostly too high (57)."}, "notes": ["The constants are the independent ones, in Voigt's notation.", "The first three moduli are a polycrystal's, as Hill's means of Reuss's and Voigt's bounds, and they give the sound speeds and the Debye temperature. The hydrostatic bulk modulus is a single crystal's, in the limit of zero pressure. The minimum conductivity is Cahill's estimate of what vibrations alone would carry in the same solid fully disordered, at high temperature, and isn't the crystal's.", "An elastically stable crystal can still have unstable vibrations.", "The remaining notes are on the crystal's structure and ground state.", "The gap in r²SCAN is typically 20 to 30% too narrow, by our tests."], "structure": {"cell": {"a": 5.54}, "sites": [["Zn", "3c", 0, 0.5, 0.5], ["Be", "1a", 0, 0, 0], ["Se", "4e", 0.2367, 0.2367, 0.2367]], "relaxed_in": "r²SCAN", "starting_structure": "a calculated one, made by putting other elements into a structure from the Materials Project or the Crystallography Open Database and relaxing it with the learned potential PET-OMat"}, "values": {"bulk_modulus_GPa": 68.4, "shear_modulus_GPa": 34.8, "young_modulus_GPa": 89.2, "poisson_ratio": 0.28, "elastically_stable": true, "elastic_constants_GPa": {"C11": 98.7, "C12": 53.3, "C44": 46.3}, "density_g_per_cm3": 5.09, "hydrostatic_bulk_modulus_GPa": 68.4, "bulk_modulus_bounds_GPa": [68.4, 68.4], "shear_modulus_bounds_GPa": [32.7, 36.9], "universal_anisotropy_index": 0.63, "bulk_over_shear_modulus": 1.97, "young_moduli_along_x_y_z_GPa": [61.3, 61.3, 61.3], "linear_compressibilities_along_x_y_z_per_TPa": [4.87, 4.87, 4.87], "longitudinal_sound_speed_km_per_s": 4.75, "transverse_sound_speed_km_per_s": 2.62, "mean_sound_speed_km_per_s": 2.91, "debye_temperature_K": 313, "minimum_lattice_thermal_conductivity_W_per_m_K": 0.72}, "ground_state": {"method": "r²SCAN", "program": "dft", "energy_above_hull_meV_per_atom": 17, "magnetic_order": "none"}, "run_times": {"this_property": ["r²SCAN relaxation in a fixed cell for the elastic constants, 2 runs (8 atoms, 108 k-points, 4 steps): 29 to 48 s each on 4 vCPUs (AMD EPYC)."]}}